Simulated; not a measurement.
{"formula": "LaInSe2", "space_group": "Amm2", "property": "electric field gradients and quadrupole couplings", "method": {"name": "r²SCAN+rVV10", "program": "dft", "known_error": "In our tests on 74 crystals, 83 quadrupole couplings of various elements lay typically 10% from the measured ones, and within 25% four times in five, though small ones can be far off."}, "notes": ["The gradients are for atoms at rest. Vzz is the tensor's principal value of largest size. A coupling is the size of eQVzz/h, for the isotope's tabulated quadrupole moment Q (Stone, IAEA, INDC(NDS)-0833, 2021). A site's number counts its element's sites in the structure's order.", "Spin–orbit coupling is left out, which can move the gradients at and beside In. In our tests it moved some heavy elements' by next to nothing, and Bi's in Bi₂Se₃ by over half."], "caution": "Some of these results are doubtful; see the notes after them.", "values": {"sites": {"La": {"Vzz_1e21_V_per_m2": 2.29, "asymmetry": 0.54, "isotope": "139La", "quadrupole_coupling_size_MHz": 11.4, "highest_NQR_line_MHz": 2.37}, "In": {"Vzz_1e21_V_per_m2": -16.8, "asymmetry": 0.21, "Vzz_axis": "along c (towards a neighbouring Se)", "isotope": "115In", "quadrupole_coupling_size_MHz": 314, "highest_NQR_line_MHz": 52.2}, "Se1": {"Vzz_1e21_V_per_m2": -6.66, "asymmetry": 0.89}, "Se2": {"Vzz_1e21_V_per_m2": 8.06, "asymmetry": 0.33}}}, "structure": {"cell": {"a": 4.424, "b": 4.167, "c": 11.365}, "sites": [["La", "2a", 0, 0, 0], ["In", "2b", 0.5, 0, 0.2112], ["Se", "2a", 0, 0, 0.7139], ["Se", "2b", 0.5, 0, 0.4428]], "relaxed_in": "r²SCAN+rVV10", "starting_structure": "a calculated one from the Alexandria database"}, "ground_state": {"method": "r²SCAN+rVV10", "program": "dft", "energy_above_hull_meV_per_atom": 22, "magnetic_order": "none"}, "notes_on_the_results": {"notes": ["By Löwdin's projections, In's p orbital along the axis of Vzz holds 0.61 electrons, and the two across it 0.46 each on average. These counts move charge from anions to cations, so they compare only between sites with like neighbours, and to about 0.03 electron. In our tests an imbalance of under 0.2 electron followed the gradient poorly.", "Where the asymmetry is near 1, Vzz's sign and axis say little.", "The remaining notes are on the crystal's structure and ground state.", "In r²SCAN+rVV10, a gap as narrow as this crystal's is often half the real one, or less."]}, "run_times": {"this_property": ["r²SCAN+rVV10 single point with electric field gradients (4 atoms, 420 k-points): 17 s on 4 vCPUs (AMD EPYC).", "r²SCAN+rVV10 single point (4 atoms, 420 k-points): 21 s on 4 vCPUs (AMD EPYC).", "Together these used 2.5 vCPU-minutes."]}}